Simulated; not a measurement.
{"property": "hyperfine couplings of a paramagnetic defect, as ESR and ENDOR would see them", "host": "crystalline InGaZnO₄, with Ga and Zn ordered in rows", "formula": "InGaZnO4", "defect": "Tc on a site of Ga", "symbol": "Tc_Ga", "charge": 0, "spin_S": "2", "method": "Every coupling is calculated by DFT, and not measured, in the plane-wave PAW program VASP 6.6.1 (a patched build), with the tensors as in Szász, Hornos, Marsman and Gali (Phys. Rev. B 88, 075202). Each is under its method's name: the screened hybrid HSE06; DD-PBE0, an unscreened hybrid with a share of 1/ε∞ = 0.247 of exact exchange (with ε∞ from r²SCAN in our DFT code); the meta-GGA r²SCAN; or the GGA PBEsol. With less exact exchange a trapped carrier tends to spread further. The cell has 168 sites, on r²SCAN's lattice from our DFT code, with one mean-value k-point, a cutoff of 405 eV and the PAW files Ga_d_GW, In_d, O, Tc_sv_GW and Zn_GW. The starting structure and the spin came from an earlier search over sites, shapes and spins, in r²SCAN and HSE06 in our DFT code. HSE06 relaxed it at that spin, aiming at forces under 0.05 eV/Å. Each method was then made self-consistent at that one structure and spin, from HSE06's orbitals. To show the one k-point's error, which is probably smaller in the hybrids, PBEsol was also run on a 2×2×2 Monkhorst–Pack mesh. The contact term includes VASP's perturbative term for the core's polarisation at O and Tc, which VASP finds with a GGA's potential in every method. It leaves out the frozen core's polarisation at Ga, In and Zn. No zero-field splitting is given, since this method can't give one for spins on heavier atoms or on separate anions. The calculation is scalar-relativistic, with no spin–orbit coupling, and so has no g shift and no orbital term. It has no vibrations either. Nuclear spins, moments and abundances are from EasySpin's table, after Stone (IAEA INDC(NDS)-0658 and 0650). For Zn the quadrupole moment is from Stone's later table (INDC(NDS)-0833).", "lab_check": "For transition-metal guests' own nuclei, the method missed its check against 28 measured couplings: HSE06's median error in a coupling's size was 39%, with 8 within 30%. DD-PBE0's was 39%, r²SCAN's 51% and PBEsol's 48%. Even the 16 d³ and d⁵ ions of V to Fe, which have little orbital moment, were all too small in size in HSE06, by 30 to 57%. The 5 d⁷ and d⁸ ions of Co, Ni and Cu, whose orbital term is left out, were all too large, by 15 to 216%. For nuclei other than transition-metal guests' own, the method passed its check against 73 measured couplings of 45 centres: HSE06's median error in a coupling's size was 7%, with 65 within 30%. DD-PBE0's was 7%, r²SCAN's 10% and PBEsol's 19%. HSE06's median error in 16 measured quadrupole couplings' sizes was 8%, and 58 of 71 centres had the point group of their source's model. Signs weren't checked, and many of the measured values were read from abstracts or from others' tables. Another 8 measured centres have no finished calculation.", "known_error": "In tests in HSE06 on a few centres, the largest coupling of the atom with the most spin changed by up to 7% in a cell twice as large (5 centres, in SiC, AlN, Si₃N₄ and HfO₂), by up to 3% with a higher cutoff and finer grids (9 centres), and by under 1% when relaxed further (10). In the first two of those tests, weaker couplings changed by up to 11% and 6%. All of those were at the Γ point. For five more centres in smaller cells of InGaZnO₄, In₂O₃ and ZnO, three of them at a mean-value point, the higher cutoff and finer grids changed none by over 4%. In narrower gaps the spin reaches further, and the errors are larger: for Se⁺ in Si, in PBEsol, 512 sites on a mesh changed the nearest Si's coupling by about 20%, and a weaker one by over a factor of two. Each PAW file was tested on a few small radicals or free ions, against all-electron X2C in PySCF in the same functional, with the coupling's operator by our own code. Each isotope below has VASP's error in a for the worst test with s-like spin, and for the worst with pure p or d spin, whose a comes from polarisation alone, where there was such a test. Those errors are percentages of the all-electron HSE06 value, and a positive one lies on the side away from zero. With p or d spin, much of r²SCAN's and PBEsol's difference from HSE06 in a is this error in the core's treatment, so b and the atoms' spins compare the functionals more fairly. The field gradients weren't tested in that way. Quadrupole couplings of B, Zn, Ga, Ge and In may be somewhat off. Searching 47 defects again, with three times the random moves, found a state that was over 0.1 eV lower at 5 of their 154 stable charges (3%), all in oxides.", "definitions": "Couplings are for H = S·A·I, with the state's whole spin S, and include the sign of the isotope's magnetic moment. The isotropic part a is the contact term. The axial part b is half of the dipolar principal value of largest size, so an axial tensor has a + 2b along its axis and a − b across it. At g = 2, 28.0 MHz splits a line by 1 mT. Vzz is the electric field gradient's principal value of largest size, and η is |Vxx − Vyy|/|Vzz|. In the methods other than HSE06, b and Vzz are from the principal values whose axes lie nearest to HSE06's. An atom's spin is the net spin, in electrons, of all the space that is nearer to it than to any other atom, so a vacancy's is shared among its neighbours. The parts by angular momentum are those within its PAW sphere, which misses much of a diffuse orbital and can take in some of a neighbour's. Places are in Å from the defect's middle. They and the axes are in the Cartesian frame of the primitive cell below. A small v is a vacancy.", "notes": ["Spin lies in the d shell of Tc. Except in high-spin d⁵ and octahedral d³, the missing orbital term can change its couplings by up to a factor of three, or even their sign."], "structure_in_HSE06": {"in_words": "One Tc lies on a 5-fold site of Ga, with 5 O at 2.00 to 2.20 Å.", "atoms_as_element_x_y_z_spin": ["Tc 0.00 0.00 0.00 3.22", "O 0.10 0.06 2.00 0.11", "O -1.60 1.23 -0.18 0.15", "O 0.26 -2.00 -0.18 0.15", "O 0.15 0.08 -2.06 0.05", "O 1.88 1.09 -0.34 0.15"]}, "spin_on_all_atoms_by_element": {"HSE06": {"Ga": 0.03, "In": 0.01, "O": 0.68, "Tc": 3.22, "Zn": 0.05}, "DD-PBE0": {"Ga": 0.03, "In": 0.01, "O": 0.68, "Tc": 3.22, "Zn": 0.05}, "r²SCAN": {"Ga": 0.04, "In": 0.02, "O": 0.73, "Tc": 3.14, "Zn": 0.07}, "PBEsol": {"Ga": 0.06, "In": 0.03, "O": 0.85, "Tc": 2.96, "Zn": 0.09}, "PBEsol on the mesh": {"Ga": 0.07, "In": 0.04, "O": 0.88, "Tc": 2.92, "Zn": 0.1}}, "isotopes": {"⁹⁹Tc": {"I": "9/2", "γ/2π_MHz/T": 9.629, "Q_barn": -0.129, "natural_abundance_percent": 0.0, "tests_on_radicals": {"with pure d spin": {"all_electron_a_in_HSE06_MHz": -621, "VASP's_error_percent": {"HSE06": 1, "r²SCAN": 2, "PBEsol": 0}}}}, "⁶⁹Ga": {"I": "3/2", "γ/2π_MHz/T": 10.248, "Q_barn": 0.171, "natural_abundance_percent": 60.108, "tests_on_radicals": {"with s-like spin": {"all_electron_a_in_HSE06_MHz": 1783, "VASP's_error_percent": {"HSE06": -1, "r²SCAN": -3, "PBEsol": 0}}, "with pure p spin": {"all_electron_a_in_HSE06_MHz": -310, "VASP's_error_percent": {"HSE06": 22, "r²SCAN": 31, "PBEsol": 5}}, "VASP's_error_in_b_in_HSE06_percent": -2}}, "¹⁷O": {"I": "5/2", "γ/2π_MHz/T": -5.774, "Q_barn": -0.0256, "natural_abundance_percent": 0.038, "tests_on_radicals": {"with s-like spin": {"all_electron_a_in_HSE06_MHz": -275, "VASP's_error_percent": {"HSE06": 3, "r²SCAN": 15, "PBEsol": 6}}, "with pure p spin": {"all_electron_a_in_HSE06_MHz": -58.8, "VASP's_error_percent": {"HSE06": 5, "r²SCAN": 69, "PBEsol": 19}}, "VASP's_error_in_b_in_HSE06_percent": 2}}, "¹¹⁵In": {"I": "9/2", "γ/2π_MHz/T": 9.386, "Q_barn": 0.77, "natural_abundance_percent": 95.71, "tests_on_radicals": {"with s-like spin": {"all_electron_a_in_HSE06_MHz": 3007, "VASP's_error_percent": {"HSE06": -3, "r²SCAN": 0, "PBEsol": 1}}, "with pure p spin": {"all_electron_a_in_HSE06_MHz": -489, "VASP's_error_percent": {"HSE06": -3, "r²SCAN": 2, "PBEsol": -2}}, "VASP's_error_in_b_in_HSE06_percent": 0}}, "⁶⁷Zn": {"I": "5/2", "γ/2π_MHz/T": 2.669, "Q_barn": 0.122, "natural_abundance_percent": 4.1, "tests_on_radicals": {"with s-like spin": {"all_electron_a_in_HSE06_MHz": 577, "VASP's_error_percent": {"HSE06": -2, "r²SCAN": -1, "PBEsol": 0}}, "VASP's_error_in_b_in_HSE06_percent": 3}}}, "about_the_shells": "No symmetry was imposed on the runs. The approximate point group has those of the crystal's operations that keep the nearby atoms within 0.07 Å (0.2 Å in a flexible network, if its bonds match), and the main spins and their couplings within 15%, in HSE06 or on a mesh if one was run. Spins and tensors are averaged over it, since the supercell and its k-point often have less symmetry than the defect. Where they split like nuclei by more than that, the group found is too low. A shell is the nuclei of one element that lie about as far from the defect's middle and whose principal values match within about 5% of the largest, by symmetry or by chance. Its values are their mean, and its place, neighbours and axis are those of one of them. Only the defect's own atoms, those with the most spin and the most strongly coupled are given, and none that lies nearly as close to the defect's image in the next cell. The values are for one frozen structure, whose spin can be gathered on fewer atoms than ESR finds. A real centre that hops or tunnels between like distortions shows their average, and one on another of the host's sites may differ.", "approximate_point_group": "Cs", "shells": [{"nucleus": "⁹⁹Tc", "count": 1, "role": "the defect's own and the one with the most spin in HSE06", "place_Å": "0.00 0.00 0.00", "neighbours": "5 O at 2.00 to 2.20 Å", "spin_on_each_atom": {"HSE06": 3.223, "DD-PBE0": 3.221, "r²SCAN": 3.143, "PBEsol": 2.962, "PBEsol on the mesh": 2.923}, "spin_in_its_sphere_in_HSE06": {"s": 0.019, "p": 0.026, "d": 2.887, "f": 0.002}, "isotropic_a_MHz": {"HSE06": -237, "DD-PBE0": -249, "r²SCAN": -224, "PBEsol": -99.6, "PBEsol on the mesh": -97.4}, "core's_part_of_a_in_HSE06_MHz": -72.9, "axial_b_MHz": {"HSE06": -28.2, "DD-PBE0": -28.2, "r²SCAN": -25.8, "PBEsol": -24.3, "PBEsol on the mesh": -22.9}, "principal_values_in_HSE06_MHz": [-293, -228, -190], "axis_of_b_in_HSE06": "0.01 0.01 1.00", "quadrupole_coupling_eQVzz/h_MHz": {"HSE06": 15.4, "DD-PBE0": 15.5, "r²SCAN": 13.6, "PBEsol": 12.5, "PBEsol on the mesh": 13.6}, "η_in_HSE06": 0.69}, {"nucleus": "⁶⁹Ga", "count": 2, "place_Å": "-1.51 3.06 0.08", "from_the_nearest_atom_with_the_most_spin_Å": 3.41, "neighbours": "5 O at 1.84 to 2.23 Å", "spin_on_each_atom": {"HSE06": 0.012, "DD-PBE0": 0.012, "r²SCAN": 0.014, "PBEsol": 0.017, "PBEsol on the mesh": 0.017}, "spin_in_its_sphere_in_HSE06": {"s": 0.006, "p": 0.006, "d": 0.003}, "isotropic_a_MHz": {"HSE06": 29.9, "DD-PBE0": 29.9, "r²SCAN": 38.7, "PBEsol": 47.4, "PBEsol on the mesh": 47.1}, "axial_b_MHz": {"HSE06": 1.23, "DD-PBE0": 1.24, "r²SCAN": 1.29, "PBEsol": 1.32, "PBEsol on the mesh": 1.33}, "principal_values_in_HSE06_MHz": [32.4, 29.0, 28.4], "axis_of_b_in_HSE06": "0.06 0.99 0.16", "quadrupole_coupling_eQVzz/h_MHz": {"HSE06": 16.4, "DD-PBE0": 16.4, "r²SCAN": 15.5, "PBEsol": 14.0, "PBEsol on the mesh": 13.9}, "η_in_HSE06": 0.43}, {"nucleus": "¹⁷O", "count": 1, "place_Å": "1.88 1.09 -0.34", "from_the_nearest_atom_with_the_most_spin_Å": 2.2, "neighbours": "2 Zn at 1.94 to 1.95 Å, 1 Ga at 2.02 Å and 1 Tc at 2.20 Å", "spin_on_each_atom": {"HSE06": 0.154, "DD-PBE0": 0.154, "r²SCAN": 0.161, "PBEsol": 0.164, "PBEsol on the mesh": 0.157}, "spin_in_its_sphere_in_HSE06": {"s": 0.01, "p": 0.093}, "isotropic_a_MHz": {"HSE06": -22.0, "DD-PBE0": -22.0, "r²SCAN": -26.2, "PBEsol": -23.6, "PBEsol on the mesh": -22.9}, "core's_part_of_a_in_HSE06_MHz": 3.83, "axial_b_MHz": {"HSE06": -2.55, "DD-PBE0": -2.56, "r²SCAN": -2.65, "PBEsol": -2.22, "PBEsol on the mesh": -1.85}, "principal_values_in_HSE06_MHz": [-27.1, -21.3, -17.6], "axis_of_b_in_HSE06": "0.85 0.49 -0.18", "quadrupole_coupling_eQVzz/h_MHz": {"HSE06": 0.5, "DD-PBE0": 0.5, "r²SCAN": 0.52, "PBEsol": 0.68, "PBEsol on the mesh": 0.79}, "η_in_HSE06": 0.02}, {"nucleus": "⁶⁹Ga", "count": 1, "place_Å": "1.81 1.05 -2.35", "from_the_nearest_atom_with_the_most_spin_Å": 3.15, "neighbours": "5 O at 1.91 to 2.02 Å", "spin_on_each_atom": {"HSE06": 0.006, "DD-PBE0": 0.006, "r²SCAN": 0.008, "PBEsol": 0.01, "PBEsol on the mesh": 0.01}, "spin_in_its_sphere_in_HSE06": {"s": 0.005, "p": 0.003}, "isotropic_a_MHz": {"HSE06": 23.6, "DD-PBE0": 23.8, "r²SCAN": 29.3, "PBEsol": 37.4, "PBEsol on the mesh": 37.4}, "axial_b_MHz": {"HSE06": 0.93, "DD-PBE0": 0.93, "r²SCAN": 0.93, "PBEsol": 0.99, "PBEsol on the mesh": 1.0}, "principal_values_in_HSE06_MHz": [25.5, 22.7, 22.7], "axis_of_b_in_HSE06": "0.66 0.38 -0.65", "quadrupole_coupling_eQVzz/h_MHz": {"HSE06": 14.4, "DD-PBE0": 14.4, "r²SCAN": 14.2, "PBEsol": 14.7, "PBEsol on the mesh": 14.7}, "η_in_HSE06": 0.33}, {"nucleus": "¹¹⁵In", "count": 2, "place_Å": "0.15 -1.83 3.14", "from_the_nearest_atom_with_the_most_spin_Å": 3.64, "neighbours": "6 O at 2.14 to 2.22 Å", "spin_on_each_atom": {"HSE06": 0.005, "DD-PBE0": 0.005, "r²SCAN": 0.005, "PBEsol": 0.007, "PBEsol on the mesh": 0.007}, "spin_in_its_sphere_in_HSE06": {"s": 0.003, "p": 0.002, "d": 0.001}, "isotropic_a_MHz": {"HSE06": 19.9, "DD-PBE0": 19.8, "r²SCAN": 26.6, "PBEsol": 35.0, "PBEsol on the mesh": 34.8}, "axial_b_MHz": {"HSE06": 1.01, "DD-PBE0": 1.02, "r²SCAN": 1.07, "PBEsol": 1.23, "PBEsol on the mesh": 1.23}, "principal_values_in_HSE06_MHz": [21.9, 18.9, 18.9], "axis_of_b_in_HSE06": "-0.05 0.76 -0.65", "quadrupole_coupling_eQVzz/h_MHz": {"HSE06": 157, "DD-PBE0": 157, "r²SCAN": 149, "PBEsol": 151, "PBEsol on the mesh": 152}, "η_in_HSE06": 0.89}, {"nucleus": "¹¹⁵In", "count": 1, "place_Å": "1.83 1.06 3.12", "from_the_nearest_atom_with_the_most_spin_Å": 3.77, "neighbours": "6 O at 2.15 to 2.29 Å", "spin_on_each_atom": {"HSE06": 0.003, "DD-PBE0": 0.003, "r²SCAN": 0.003, "PBEsol": 0.005, "PBEsol on the mesh": 0.005}, "spin_in_its_sphere_in_HSE06": {"s": 0.001, "p": 0.001, "d": 0.001}, "isotropic_a_MHz": {"HSE06": 9.83, "DD-PBE0": 9.81, "r²SCAN": 14.0, "PBEsol": 21.8, "PBEsol on the mesh": 24.2}, "axial_b_MHz": {"HSE06": 0.72, "DD-PBE0": 0.72, "r²SCAN": 0.78, "PBEsol": 0.92, "PBEsol on the mesh": 0.93}, "principal_values_in_HSE06_MHz": [11.3, 9.12, 9.11], "axis_of_b_in_HSE06": "0.61 0.35 0.71", "quadrupole_coupling_eQVzz/h_MHz": {"HSE06": 224, "DD-PBE0": 224, "r²SCAN": 214, "PBEsol": 218, "PBEsol on the mesh": 219}, "η_in_HSE06": 0.52}, {"nucleus": "¹⁷O", "count": 2, "place_Å": "0.26 -2.00 -0.18", "from_the_nearest_atom_with_the_most_spin_Å": 2.03, "neighbours": "1 Ga at 1.84 Å, 1 Zn at 1.99 Å and 1 Tc at 2.03 Å", "spin_on_each_atom": {"HSE06": 0.148, "DD-PBE0": 0.148, "r²SCAN": 0.154, "PBEsol": 0.166, "PBEsol on the mesh": 0.165}, "spin_in_its_sphere_in_HSE06": {"s": 0.004, "p": 0.071}, "isotropic_a_MHz": {"HSE06": -9.24, "DD-PBE0": -9.23, "r²SCAN": -13.1, "PBEsol": -9.13, "PBEsol on the mesh": -9.33}, "core's_part_of_a_in_HSE06_MHz": 3.17, "axial_b_MHz": {"HSE06": 1.12, "DD-PBE0": 1.12, "r²SCAN": 1.13, "PBEsol": 1.16, "PBEsol on the mesh": 1.24}, "principal_values_in_HSE06_MHz": [-10.7, -9.99, -6.99], "axis_of_b_in_HSE06": "0.26 0.88 0.39", "quadrupole_coupling_eQVzz/h_MHz": {"HSE06": 4.02, "DD-PBE0": 4.01, "r²SCAN": 3.94, "PBEsol": 3.85, "PBEsol on the mesh": 3.88}, "η_in_HSE06": 0.5}, {"nucleus": "⁶⁷Zn", "count": 2, "place_Å": "0.16 -1.90 -2.50", "from_the_nearest_atom_with_the_most_spin_Å": 3.14, "neighbours": "4 O at 1.97 to 2.03 Å", "spin_on_each_atom": {"HSE06": 0.004, "DD-PBE0": 0.004, "r²SCAN": 0.005, "PBEsol": 0.008, "PBEsol on the mesh": 0.008}, "spin_in_its_sphere_in_HSE06": {"s": 0.002, "d": 0.001}, "isotropic_a_MHz": {"HSE06": 2.52, "DD-PBE0": 2.54, "r²SCAN": 3.25, "PBEsol": 4.28, "PBEsol on the mesh": 4.45}, "axial_b_MHz": {"HSE06": 0.16, "DD-PBE0": 0.16, "r²SCAN": 0.15, "PBEsol": 0.16, "PBEsol on the mesh": 0.16}, "principal_values_in_HSE06_MHz": [2.83, 2.39, 2.33], "axis_of_b_in_HSE06": "-0.07 0.72 0.69", "quadrupole_coupling_eQVzz/h_MHz": {"HSE06": 7.94, "DD-PBE0": 7.96, "r²SCAN": 8.04, "PBEsol": 8.26, "PBEsol on the mesh": 8.3}, "η_in_HSE06": 0.75}], "agreement_between_methods": {"about": "Each is against HSE06. The overlap is 1 − Σ|s − s′|/Σ(|s| + |s′|) over all atoms, and is 1 where their spins are the same. The counts and the mean are over the shells above that have a principal value of 5 MHz or more in HSE06, and the mean is of the changes' sizes, in the principal value whose axis lies nearest to that of HSE06's largest. DD-PBE0 has nearly HSE06's share of exact exchange in this host, so their agreement is little test.", "DD-PBE0": {"overlap_of_the_atoms'_spins": 1.0, "shells_with_the_same_sign_of_a": "7 of 7", "same_strongest_shell": true, "mean_change_in_the_largest_principal_value_percent": 1}, "r²SCAN": {"overlap_of_the_atoms'_spins": 0.98, "shells_with_the_same_sign_of_a": "7 of 7", "same_strongest_shell": true, "mean_change_in_the_largest_principal_value_percent": 25}, "PBEsol": {"overlap_of_the_atoms'_spins": 0.93, "shells_with_the_same_sign_of_a": "7 of 7", "same_strongest_shell": true, "mean_change_in_the_largest_principal_value_percent": 49}}, "host_crystal": {"space_group": "P2/m", "primitive_cell_Å": ["6.6346 0.0248 0.0275", "-1.6479 2.8543 0.0000", "1.6985 0.9806 8.6074"], "supercell_matrix": [[-2, -3, 1], [0, 3, -1], [-1, -3, -1]], "nearest_image_Å": 13.2}, "run_times": ["a rough start in PBEsol or PBEsol+U, an HSE06 relaxation, and the couplings in HSE06 and then in the three other methods, and in PBEsol on a mesh, in VASP (168 atoms): 26,622 s on 32 vCPUs (AMD EPYC)."]}